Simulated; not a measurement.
{"formula": "Sn(SCN)F", "space_group": "Pnma", "property": "dielectric response", "method": {"name": "r²SCAN perturbation theory for the field, and r²SCAN+rVV10 finite displacements for the vibrations, at 0 K", "program": "dft", "known_error": "In our tests against measurements, in r²SCAN, electronic permittivities of main-group and closed-shell compounds were typically 4% too high (65 crystals)."}, "notes": ["The indices and the reflectance, at normal incidence, hold well below the gap and above the vibrations, and the polarisability is by Clausius and Mossotti's relation. A single permittivity is a mean over directions, and the single index and the reflectance follow from the mean electronic permittivity. The principal indices are listed lowest first, and the birefringence is their spread.", "Tensors have x along a and y in the plane of a and b, and a Born tensor is that of the atom at its site's listed position, with a row for each direction of the field.", "The listed frequencies are harmonic, at Γ and transverse, with each degenerate set given once. Stability away from Γ wasn't calculated.", "The values leave out spin–orbit coupling.", "The remaining notes are on the crystal's structure and ground state.", "The gap in r²SCAN+rVV10 is typically 20 to 30% too narrow, by our tests."], "caution": "Some of these results are doubtful; see the notes after them.", "values": {"static_permittivity": null, "electronic_permittivity": 4.02, "ionic_permittivity": null, "refractive_index": 2.0, "principal_refractive_indices": [1.922, 1.959, 2.125], "birefringence": 0.204, "reflectance_below_the_gap": 0.112, "electronic_polarisability_Å3_per_formula_unit": 11.6, "static_permittivity_tensor": null, "electronic_permittivity_tensor": [[4.52, 0, 0], [0, 3.69, 0], [0, 0, 3.84]], "born_charges_e": [{"site": "Sn", "mean": 3.66, "tensor": [[3.69, 0, 0.64], [0, 3.69, 0], [-0.46, 0, 3.61]]}, {"site": "C", "mean": 0.98, "tensor": [[1.75, 0, -1.77], [0, -0.19, 0], [-1.7, 0, 1.39]]}, {"site": "N", "mean": -1.63, "tensor": [[-2.21, 0, 1.92], [0, -0.27, 0], [1.72, 0, -2.41]]}, {"site": "S", "mean": -1.15, "tensor": [[-1.5, 0, -0.28], [0, -0.82, 0], [-0.46, 0, -1.14]]}, {"site": "F", "mean": -1.86, "tensor": [[-1.72, 0, 1.57], [0, -2.41, 0], [0.5, 0, -1.45]]}], "infrared_active_frequencies_cm-1": [39, 43, 45, 92, 99, 102, 107, 110, 165, 183, 186, 217, 235, 306, 344, 453, 467, 470, 856, 857, 2119, 2147], "permittivity_that_each_adds": null, "other_optical_frequencies_cm-1": [24, 40, 44, 70, 72, 75, 82, 97, 105, 108, 110, 119, 123, 131, 134, 154, 158, 164, 168, 170, 215, 220, 311, 312, 332, 332, 455, 458, 460, 471, 471, 858, 863, 2110, 2121], "highest_polar_longitudinal_frequency_cm-1": 2176}, "structure": {"cell": {"a": 7.601, "b": 4.292, "c": 11.903}, "sites": [["Sn", "4c", 0.1329, 0.25, 0.1013], ["C", "4c", 0.4314, 0.25, 0.8929], ["N", "4c", 0.3145, 0.25, 0.9575], ["S", "4c", 0.0862, 0.25, 0.7002], ["F", "4c", 0.4215, 0.25, 0.5272]], "relaxed_in": "r²SCAN+rVV10", "starting_structure": "a calculated one from the Materials Project"}, "ground_state": {"method": "r²SCAN+rVV10", "program": "dft", "energy_above_hull_meV_per_atom": 247, "magnetic_order": "none"}, "notes_on_the_results": {"notes": ["The static permittivity is too unsure to count as a result. It rests on a polar vibration so soft, at 43 cm⁻¹, that a small error in the forces would change it by more than a fifth. As calculated, the static permittivity would be 13.1 along a, 95.6 along b and 8.25 along c, with a mean of 39.0. The polar vibrations' mean frequency, weighted by what each adds and taken over inverse squares, is only roughly 46 cm⁻¹.", "The lowest optical vibration's kinetic energy is 95% Sn, and the highest one's 60% C and 40% N.", "The structure's symmetry forbids piezoelectricity."]}, "run_times": {"this_property": ["r²SCAN+rVV10 finite-difference Γ-point phonons with their ground state (20 atoms, 30 k-points): 99 s on 16 vCPUs (AMD EPYC).", "r²SCAN DFPT permittivity and Born charges with their ground state (20 atoms, 30 k-points, further k-points of its own for the field's response): 18 s on 16 vCPUs (AMD EPYC).", "Together these used 31 vCPU-minutes."]}}